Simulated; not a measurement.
{"formula": "YAg2Au8", "space_group": "C2/m", "property": "optical response and colour of a metal", "method": {"name": "r²SCAN", "program": "dft", "known_error": "In our tests on 21 metals, its reflectance near 633 nm missed the measured one by 4 percentage points in the median, but by 19 to 28 in copper, TiN and AuAl₂, and in an earlier test by 38 in VN."}, "notes": ["The spectrum is that of independent particles, without local fields or spin–orbit coupling. The free electrons' damping isn't calculated, but taken as 0.1 eV. The transitions between bands are smeared by 0.1 eV, and their lifetimes, which would smooth peaks and dips, are left out.", "A reflectance is a flat surface's at normal incidence, and the colour is that of its mirror reflection in daylight. They and ε are means over polarisations. The film is free-standing and has that mean ε, and the sunlight is AM1.5G. The sphere is far smaller than the wavelength, and a value for a range is a mean over photon energy.", "r²SCAN puts the filled d bands of Au too high, so any transitions from them begin too low, in a true metal by some tenths of an eV.", "The lowest plasmon is taken as the first energy at which ε₁ rises through zero with an ε₂ under 2, or under 5 if that zero is sharp."], "structure": {"cell": {"a": 15.194, "b": 4.157, "c": 6.602, "beta": 105.35}, "sites": [["Y", "2a", 0, 0, 0], ["Ag", "4i", 0.2747, 0, 0.3649], ["Au", "4i", 0.0951, 0, 0.4574], ["Au", "4i", 0.1837, 0, 0.915], ["Au", "4i", 0.3602, 0, 0.8116], ["Au", "4i", 0.4538, 0, 0.2792]], "relaxed_in": "r²SCAN", "starting_structure": "a calculated one from the Alexandria database"}, "values": {"unscreened_plasma_energy_of_free_electrons_eV": 4.92, "least_unscreened_plasma_energy_over_polarisations_eV": 4.53, "polarisation_of_plasmon_and_onset": "in the direction in which the crystal conducts best", "lowest_plasmon_eV": null, "interband_onset_eV": null, "reflectance_percent": {"450 nm": 47, "550 nm": 67, "633 nm": 72, "650 nm": 73}, "permittivity_at_633_nm": {"ε1": -14, "ε2": 14}, "interband_ε2": {"0.5 eV": 86, "0.75 eV": 74, "1 eV": 53, "1.25 eV": 38, "1.5 eV": 28, "2 eV": 13, "3 eV": 8.8, "5 eV": 5.6}, "plasmonic_quality_−ε1/ε2_at_633_nm": 0.99, "colour_CIELAB": {"L*": 85, "a*": -1, "b*": 16, "C*": 16}, "sunlight_absorbed_by_an_opaque_piece_percent": 31, "daylight_through_a_10_nm_film_percent": 34, "width_of_hyperbolic_range_eV": 0.0, "absorption_of_a_small_sphere_in_water_um2_per_um3": {"400 to 700 nm": 24, "700 to 1350 nm": 3.3}, "mean_interband_ε2_from_800_to_2500_nm": 55}, "ground_state": {"method": "r²SCAN", "program": "dft", "energy_above_hull_meV_per_atom": 19, "magnetic_order": "none"}, "notes_on_the_results": {"notes": ["The free electrons' plasma energy is 4.92 eV (5.2 at 35° from a, 4.9 along b and 4.5 at 50° from c). The plasmon is given for light polarised in the direction in which the crystal conducts best. That polarisation's ε₁ first rises through zero at 7.98 eV, but with an ε₂ of 3.1 that is too damped to count as a plasmon. With such a loss a zero counts only if its width is under a fifth of its energy, and this one's width is more than that energy. That polarisation has no plasmon up to 23 eV.", "For light polarised in the direction in which the crystal conducts best, the ε₂ of the transitions between bands is already over 1 at 0.3 eV, the lowest energy that is looked at, so no onset is given.", "At 633 nm, depending on the polarisation, the reflectance runs from 71 to 74%, a contrast of 3 points.", "The absorption of a small sphere of it in water has no strong, clear peak between 0.5 and 5 eV, but rises to 73 μm² per μm³ by 5 eV. The sphere's plasmon needs ε₁ near −3.5 and a small ε₂.", "From 4.78 eV to 5.34 eV, ε₁ is negative for one polarisation and positive for another, and that is the widest of several such stretches. But to count as hyperbolic it has to be larger in size than ε₂ in both, and no such range is 0.05 eV wide. Within that stretch it comes nearest at 5.08 eV, where ε is −1.2 + 5.8i at 8° from a and 0.37 + 5.5i along b."]}, "run_times": {"this_property": ["r²SCAN single point with independent-particle optics (11 atoms, 336 k-points, 166 bands, k·p interpolation between the k-points): 60 s on 16 vCPUs (AMD EPYC)."]}}